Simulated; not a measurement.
{"series": "on bare β-Si₃N₄(0001): Ti(NMe₂)₄ loses one NMe₂ after another, the first as it arrives from the gas", "what_changes": "the number of ligands already lost", "about": "These values are gathered from the members' own records, and the series may have further members that aren't given here. A pair of members is compared in the methods that have both. The methods disagree on it if two put it in opposite orders, each by more than any stated margin, and it's otherwise too close to tell if one is within that margin. Signs are counted likewise. A percentage is null where the mean size is within the margin. Agreement between methods doesn't show that they're right.", "quantities": [{"quantity": "the barrier from the lowest earlier minimum on the surface to the saddle, in eV", "methods_and_checks": [{"for": ["0"], "about": "Plane-wave PAW DFT on slabs in VASP 6.6.1, with no zero-point terms. A learned potential proposed the structures, r²SCAN+rVV10 converged them, and any other method is a single point on those. This sort of step missed our check against measurements. Against 2 measured activation energies of water's and methanol's sticking on Si(001), with zero-point terms added, r²SCAN+rVV10 was off by 0.45 eV on average (123% of their mean size), and too low in each. On the same structures the error was 0.27 eV (74%) in HSE06-D3(BJ), 0.33 eV (92%) in rev-vdW-DF2, 0.15 eV (40%) in RPBE. An apparent activation energy of sticking is only a rough measure of the saddle's energy from the gas. No precursor was checked. These checks, and any counts of repeated searches, are from calculations in our DFT code, another code. On our DFT code's structures for 81 cases, VASP's barriers and energies differed from that code's by a mean 0.016 eV in r²SCAN+rVV10 (1.4% of their mean size), by 0.009 eV or less in HSE06-D3(BJ) and RPBE (under 1%), and by 0.031 eV in rev-vdW-DF2 (3%). In the 38 quickest of 64 cases that were repeated whole, r²SCAN+rVV10's values differed by a median 0.013 eV (1%). But three of those searches ended with another path or site, and had values up to fourfold, or 1.5 eV, apart. RPBE has no dispersion term, so can put a state that dispersion binds, as it does a large adsorbed molecule, far too high. The methods' agreement is therefore also counted without it."}, {"for": ["1"], "about": "Plane-wave PAW DFT on slabs in VASP 6.6.1, with no zero-point terms. A learned potential proposed the structures, r²SCAN+rVV10 converged them, and any other method is a single point on those. This sort of step hasn't been checked against measurements. Where 17 of our saddles' energies from the gas were set against experiments, mostly for small molecules on silicon and metals, r²SCAN+rVV10 was off by 0.38 eV on average (70% of their mean size), and too low in 16. On the same structures the error was 0.30 eV (55%) in rev-vdW-DF2, 0.28 eV (51%) in RPBE. These checks, and any counts of repeated searches, are from calculations in our DFT code, another code. On our DFT code's structures for 81 cases, VASP's barriers and energies differed from that code's by a mean 0.016 eV in r²SCAN+rVV10 (1.4% of their mean size), by 0.009 eV or less in HSE06-D3(BJ) and RPBE (under 1%), and by 0.031 eV in rev-vdW-DF2 (3%). In the 38 quickest of 64 cases that were repeated whole, r²SCAN+rVV10's values differed by a median 0.013 eV (1%). But three of those searches ended with another path or site, and had values up to fourfold, or 1.5 eV, apart. RPBE has no dispersion term, so can put a state that dispersion binds, as it does a large adsorbed molecule, far too high. The methods' agreement is therefore also counted without it."}], "members": [{"member": "0", "note": "Its own record lists a doubt.", "r²SCAN+rVV10": 0.93, "HSE06-D3(BJ)": 0.92, "rev-vdW-DF2": 0.88, "RPBE": 0.85}, {"member": "1", "note": "Its own record lists a doubt. Its saddle is very loose, or another motion's.", "r²SCAN+rVV10": 0.65, "HSE06-D3(BJ)": 0.65, "rev-vdW-DF2": 0.62, "RPBE": 0.65}], "agreement": {"margin": 0.03, "all methods but RPBE": {"on_each_member's_sign": {"agree": 2, "disagree": 0}, "on_each_pair's_order": {"agree": 1, "disagree": 0}}, "all methods": {"on_each_member's_sign": {"agree": 2, "disagree": 0}, "on_each_pair's_order": {"agree": 1, "disagree": 0}}, "HSE06-D3(BJ) against r²SCAN+rVV10": {"on_each_member's_sign": {"agree": 2, "disagree": 0}, "on_each_pair's_order": {"agree": 1, "disagree": 0}, "mean_difference": -0.005, "mean_absolute_difference_as_percent_of_the_mean_size": 0.6, "mean_absolute_difference_in_changes_between_members_as_percent_of_their_mean_size": 3.6}, "rev-vdW-DF2 against r²SCAN+rVV10": {"on_each_member's_sign": {"agree": 2, "disagree": 0}, "on_each_pair's_order": {"agree": 1, "disagree": 0}, "mean_difference": -0.04, "mean_absolute_difference_as_percent_of_the_mean_size": 5.1, "mean_absolute_difference_in_changes_between_members_as_percent_of_their_mean_size": 7.1}, "RPBE against r²SCAN+rVV10": {"on_each_member's_sign": {"agree": 2, "disagree": 0}, "on_each_pair's_order": {"agree": 1, "disagree": 0}, "mean_difference": -0.04, "mean_absolute_difference_as_percent_of_the_mean_size": 5.1, "mean_absolute_difference_in_changes_between_members_as_percent_of_their_mean_size": 28.6}}}, {"quantity": "the largest rise on the whole way from the reactants to the products, any desorption included, in eV", "methods_and_checks": [{"for": ["0"], "about": "Plane-wave PAW DFT on slabs in VASP 6.6.1, with no zero-point terms. A learned potential proposed the structures, r²SCAN+rVV10 converged them, and any other method is a single point on those. This sort of step missed our check against measurements. Against 2 measured activation energies of water's and methanol's sticking on Si(001), with zero-point terms added, r²SCAN+rVV10 was off by 0.45 eV on average (123% of their mean size), and too low in each. On the same structures the error was 0.27 eV (74%) in HSE06-D3(BJ), 0.33 eV (92%) in rev-vdW-DF2, 0.15 eV (40%) in RPBE. An apparent activation energy of sticking is only a rough measure of the saddle's energy from the gas. No precursor was checked. These checks, and any counts of repeated searches, are from calculations in our DFT code, another code. On our DFT code's structures for 81 cases, VASP's barriers and energies differed from that code's by a mean 0.016 eV in r²SCAN+rVV10 (1.4% of their mean size), by 0.009 eV or less in HSE06-D3(BJ) and RPBE (under 1%), and by 0.031 eV in rev-vdW-DF2 (3%). In the 38 quickest of 64 cases that were repeated whole, r²SCAN+rVV10's values differed by a median 0.013 eV (1%). But three of those searches ended with another path or site, and had values up to fourfold, or 1.5 eV, apart. RPBE has no dispersion term, so can put a state that dispersion binds, as it does a large adsorbed molecule, far too high. The methods' agreement is therefore also counted without it."}, {"for": ["1"], "about": "Plane-wave PAW DFT on slabs in VASP 6.6.1, with no zero-point terms. A learned potential proposed the structures, r²SCAN+rVV10 converged them, and any other method is a single point on those. This sort of step hasn't been checked against measurements. Where 17 of our saddles' energies from the gas were set against experiments, mostly for small molecules on silicon and metals, r²SCAN+rVV10 was off by 0.38 eV on average (70% of their mean size), and too low in 16. On the same structures the error was 0.30 eV (55%) in rev-vdW-DF2, 0.28 eV (51%) in RPBE. These checks, and any counts of repeated searches, are from calculations in our DFT code, another code. On our DFT code's structures for 81 cases, VASP's barriers and energies differed from that code's by a mean 0.016 eV in r²SCAN+rVV10 (1.4% of their mean size), by 0.009 eV or less in HSE06-D3(BJ) and RPBE (under 1%), and by 0.031 eV in rev-vdW-DF2 (3%). In the 38 quickest of 64 cases that were repeated whole, r²SCAN+rVV10's values differed by a median 0.013 eV (1%). But three of those searches ended with another path or site, and had values up to fourfold, or 1.5 eV, apart. RPBE has no dispersion term, so can put a state that dispersion binds, as it does a large adsorbed molecule, far too high. The methods' agreement is therefore also counted without it."}], "members": [{"member": "0", "note": "Its own record lists a doubt.", "r²SCAN+rVV10": 0.93, "HSE06-D3(BJ)": 0.92, "rev-vdW-DF2": 0.88, "RPBE": 0.85}, {"member": "1", "note": "Its own record lists a doubt. Its saddle is very loose, or another motion's.", "r²SCAN+rVV10": 0.65, "HSE06-D3(BJ)": 0.65, "rev-vdW-DF2": 0.62, "RPBE": 0.65}], "agreement": {"margin": 0.03, "all methods but RPBE": {"on_each_member's_sign": {"agree": 2, "disagree": 0}, "on_each_pair's_order": {"agree": 1, "disagree": 0}}, "all methods": {"on_each_member's_sign": {"agree": 2, "disagree": 0}, "on_each_pair's_order": {"agree": 1, "disagree": 0}}, "HSE06-D3(BJ) against r²SCAN+rVV10": {"on_each_member's_sign": {"agree": 2, "disagree": 0}, "on_each_pair's_order": {"agree": 1, "disagree": 0}, "mean_difference": -0.005, "mean_absolute_difference_as_percent_of_the_mean_size": 0.6, "mean_absolute_difference_in_changes_between_members_as_percent_of_their_mean_size": 3.6}, "rev-vdW-DF2 against r²SCAN+rVV10": {"on_each_member's_sign": {"agree": 2, "disagree": 0}, "on_each_pair's_order": {"agree": 1, "disagree": 0}, "mean_difference": -0.04, "mean_absolute_difference_as_percent_of_the_mean_size": 5.1, "mean_absolute_difference_in_changes_between_members_as_percent_of_their_mean_size": 7.1}, "RPBE against r²SCAN+rVV10": {"on_each_member's_sign": {"agree": 2, "disagree": 0}, "on_each_pair's_order": {"agree": 1, "disagree": 0}, "mean_difference": -0.04, "mean_absolute_difference_as_percent_of_the_mean_size": 5.1, "mean_absolute_difference_in_changes_between_members_as_percent_of_their_mean_size": 28.6}}}]}